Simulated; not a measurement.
{"formula": "MgNi2As", "space_group": "Cmcm", "property": "electric field gradients and quadrupole couplings", "method": {"name": "r²SCAN", "program": "our DFT code", "known_error": "In our tests on 74 crystals, 83 quadrupole couplings of various elements lay typically 10% from the measured ones, and within 25% four times in five, though small ones can be far off."}, "notes": ["The gradients are for atoms at rest. Vzz is the tensor's principal value of largest size. A coupling is the size of eQVzz/h, for the isotope's tabulated quadrupole moment Q (Stone, IAEA, INDC(NDS)-0833, 2021).", "The gradient at Ni is less sure than the known error says. In our repeats of gradients over 0.3 × 10²¹ V/m² that passed our other checks, our DFT code's and VASP's sizes differed by over a quarter at 17 of 48 sites of Ni and 12 of 44 of Ir, against 4% of all others."], "caution": "Some of these results are doubtful; see the notes after them.", "values": {"sites": {"Mg": {"Vzz_1e21_V_per_m2": 0.84, "asymmetry": 0.12, "isotope": "25Mg", "quadrupole_coupling_size_MHz": 4.03, "highest_NQR_line_MHz": 1.21}, "Ni": {"Vzz_1e21_V_per_m2": -1.9, "asymmetry": 0.65, "isotope": "61Ni", "quadrupole_coupling_size_MHz": 7.46, "highest_NQR_line_MHz": 3.98}, "As": {"Vzz_1e21_V_per_m2": -6.24, "asymmetry": 0.56, "Vzz_axis": "along c", "isotope": "75As", "quadrupole_coupling_size_MHz": 47.0, "highest_NQR_line_MHz": 24.7}}}, "structure": {"cell": {"a": 3.499, "b": 9.61, "c": 6.582}, "sites": [["Mg", "4c", 0, 0.0388, 0.25], ["Ni", "8f", 0, 0.3593, 0.056], ["As", "4c", 0, 0.7601, 0.25]], "relaxed_in": "r²SCAN", "starting_structure": "a calculated one from the Alexandria database"}, "ground_state": {"method": "r²SCAN", "program": "our DFT code", "energy_above_hull_meV_per_atom": 74, "magnetic_order": "none"}, "notes_on_the_results": {"notes": ["By Löwdin's projections, As's p orbital along the axis of Vzz holds 1.41 electrons, and the two across it 1.37 each on average. These counts move charge from anions to cations, so they compare only between sites with like neighbours, and to about 0.03 electron. In our tests an imbalance of under 0.2 electron followed the gradient poorly.", "At Mg and Ni, a coarser mesh of k-points may change the gradient by up to a quarter, or by 0.04 × 10²¹ V/m² where it is small.", "The remaining notes are on the crystal's structure and ground state.", "Another structure of this formula, one built by analogy with a form of MgNi₂P, in space group Pnma, lies 44 meV per atom below the crystal."]}, "run_times": {"this_property": ["Our DFT code, r²SCAN single point with electric field gradients, 2 runs (8 atoms): 19 s (1,800 k-points) and 20 s (3,888 k-points) on 16 vCPUs.", "Our DFT code, r²SCAN single point (8 atoms, 800 k-points): 38 s on 4 vCPUs (Intel Xeon).", "Together these used 13 vCPU-minutes."]}}